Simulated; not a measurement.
{"reaction": "[VO₂Cl₂]⁻ + H₂O + e⁻ ⇌ [VOCl₂(OH)₂]²⁻", "what": "Reduction of V(V) with 2 × chloride, at a net charge of −1, to V(IV), with no proton", "ligand": {"name": "chloride", "as_a_neutral_molecule": "HCl", "SMILES_without_its_movable_protons,_and_with_its_donors_numbered": "[Cl-:1]"}, "about": "An equilibrium in water at 25 °C and infinite dilution, of the sort that decides what wet etches, cleans and polishes dissolve and keep in solution. A complex here has one central atom, and is given in its lowest form found, with whatever number of bound waters that has. Ions and ligands are crossed to fill series, so many of these species would really precipitate, polymerise or react further, or form too slowly to be seen, and none of that is considered.", "series": ["Reduction of M(V) with 2 × chloride, at a net charge of −1, to M(IV), with no proton", "Reduction of V(V) with 2 × L, at a net charge of −1, to V(IV), with no proton", "Reduction of V(V) with n × chloride, at a net charge of −1, to V(IV), with no proton", "Reduction of V(V) with 2 × chloride, at a net charge of q, to V(IV), with no proton"], "method": {"solvent": "There are two models of the water, both inside a continuum. The fuller one gives each solute 12 explicit outer waters, beyond any that are bound to its centre. The other has no outer waters. The continuum has no hydrogen bonds, and hydrates small or highly charged ions too weakly, so without outer waters a reaction that neutralises charge is often too favourable by many powers of ten.", "structures": "The learned potential OrbMol-v2, with a cheap continuum and corrections from DFT, searched the number of bound waters, the donors, the protons' places, the shape and the conformation. The lowest forms were then relaxed in B3LYP-D4 by PySCF, in C-PCM water with SMD's radii, with def2-SVP on H to F, def2-TZVP on heavier atoms (less the main groups' f functions), and diffuse functions on N, chalcogens and halogens. They were ranked by their free energy in ωB97M-V, the main method, less 8 kJ/mol for each bound water, which is our estimate of its gain from outer waters. The lowest was given outer waters, as were any close second and any likely form with one or two more bound waters, which may last only among outer ones. The lowest of those was then taken, by that method and the potential's vibrations, or by DFT's own where those were in doubt. It's used in every method. The model with no outer waters uses the form from which that cluster was begun, which needn't be its own lowest. Except under its clusters, a species is described below as it is with no outer waters.", "outer_waters": "The learned potential searched about 250 arrangements of the outer waters on that form, and B3LYP-D4 relaxed the whole of the likeliest cluster in which the solute keeps its protons and ligands. Its vibrations are from one-sided differences of DFT's forces, less the potential's estimate of their anharmonic error. A solute X has the chemical potential of X(H₂O)₁₂, less that of (H₂O)₁₂ at a twelfth of the liquid's concentration. One minimum so stands for the liquid's many arrangements. Bound waters may come off as it relaxes, which leaves more than 12 outer ones, and those further ones are subtracted at water's own chemical potential. The solute's conformation isn't searched again among the waters, so it may keep an inner hydrogen bond that they would really open. A free ligand, or an ion with only water's ligands, usually has the mean of two or three independent searches. Any CCSD(T) value with outer waters is ωB97M-V's, plus what CCSD(T) changes in the reaction without them, in which each proton is for this counted as H₃O⁺ less H₂O. There is none if a species has another form among the waters.", "free_energies": "All methods share the terms for nuclear motion: a rigid rotor with B3LYP-D4's unscaled harmonic vibrations, from differences of its forces, with Grimme's free-rotor entropy for modes under about 100 cm⁻¹. Small imaginary wavenumbers, which waters' nearly free turns often give, count as real. The terms include the spin's multiplicity and the symmetry number, which for a complex and its clusters is that of its donors on the nearest ideal polyhedron, halved if it's chiral and its ligand isn't. A linear complex has the whole molecule's, if that is larger. Other forms, conformers and orbital degeneracy aren't counted. Solutes are at 1 mol/L, and water is the pure liquid.", "stand_ins": "So it searched again, with a closed-shell element standing in for the centre, for the forms and outer waters of [VO₂Cl₂]⁻, and for the forms and outer waters of [VOCl₂(OH)₂]²⁻. DFT relaxed both results with the real element, and the second was taken if it was clearly lower or a new form.", "energies": "Final energies are single points by PySCF, in the def2-TZVPD basis with density fitting, in SMD's continuum of water at 25 °C, with SMD18's radii for Br and I and at least 2 Å for each metal. Elements past Kr have def2's scalar-relativistic core potentials, and there is no other relativity, no spin–orbit coupling and no counterpoise correction. The second continuum is C-PCM, with 1.2 times the van der Waals radii (1.32 Å for H, and at least 2.4 Å for metals) and no surface tensions. The values in a vacuum are on the same structures. There most ions with two or more negative charges don't bind their last electrons, which only the basis holds in. Open shells are unrestricted. Several fillings of the centre's open shell were tried where its levels lie close.", "water": "With outer waters, a water molecule's chemical potential is the step from (H₂O)₁₂ to (H₂O)₁₃, by the means of about 16 searches of each. Without them, it's that of one molecule in the continuum, at 55.34 mol/L.", "protons": "With outer waters, the proton's chemical potential is calculated, as the step from (H₂O)₁₂ to H⁺(H₂O)₁₂. Without them it isn't calculated: its hydration free energy is −1112.5 kJ/mol, which Tissandier and colleagues derived from measurements (as given by Kelly, Cramer and Truhlar, J. Phys. Chem. B 111, 408).", "electrons": "The electron is at the standard hydrogen electrode, with H₂ gas at 1 bar calculated in the same method.", "properties": "Charges, spins and Wiberg's bond orders are of ωB97M-V's orbitals in SMD, in intrinsic atomic orbitals that are built on the free atoms' Hartree–Fock orbitals. The frontier levels are that calculation's too, where the lowest empty one is often a diffuse state, and the dipole is about the centre of mass.", "tests": "Of 464 species that were searched again with twice the starts, 13 came out over 14 kJ/mol lower with outer waters, which is 2.5 powers of ten in a constant, and 13 as much higher. The largest fall was 25 kJ/mol. Of 925 searches of outer waters on ions that had several, 1 ended over 25 kJ/mol above their middle one, or the lower of two. Such a stray is left out, but wouldn't be noticed in a complex with a ligand, which nearly always has only one. In 189 reactions with no outer waters, ωB97M-V/def2-QZVPPD was 2.9 kJ/mol from the main method on average (4.2% of their free energies' mean size). In 189 reactions with no outer waters, ωB97M-V by Psi4 was 0.9 kJ/mol from the main method on average (1.3% of their free energies' mean size).", "runs": "The runs below include those on rival forms, whose warnings needn't apply to the forms that are used."}, "results": [{"model": "with 12 outer waters", "equation": "[VO₂Cl₂]⁻ + H₂O + e⁻ ⇌ [VOCl₂(OH)₂]²⁻", "known_error": "Against 76 potentials that were measured, or follow from measured constants, ωB97M-V's values with 12 outer waters were 0.20 V off on average (34% of their mean size), with a mean error of +0.12. The other methods' average misses were: PBE0-D3(BJ) 0.19, r²SCAN-D4 0.31, CCSD(T) 0.08 (on 12). Between like-charged cases that differ only in the ion or the ligand, the 104 changes were off by 35% of their measured mean size, and 96% of the 83 of 0.2 V or more had the right sign. Within one oxidation state, the 46 changes were off by 14% of their measured mean size, and 100% of the 35 of 0.2 V or more had the right sign. The check of ωB97M-V, whose marks were 0.3 V, 50% and 85%, was passed. For the 4 with this case's charges, the mean error was +0.44. For the 6 with this ligand, the mean error was +0.02, with a standard deviation of 0.19. Too few have this ion to give an error for those.", "scatter": "Independent searches of one solute's outer waters scatter by about 6 kJ/mol, which here is a standard deviation of about 0.08 in the value.", "standard potential against the hydrogen electrode, in V": {"ωB97M-V": 0.78, "PBE0-D3(BJ)": 0.56, "r²SCAN-D4": 0.13}, "agreement": "The 3 methods agree in sign, and span 0.65, or 83% of ωB97M-V's value. They share the structures and the model of the water, whose errors aren't in that spread."}, {"model": "with no outer waters", "equation": "[VO₂Cl₂]⁻ + H₂O + e⁻ ⇌ [VOCl₂(OH)₂]²⁻", "known_error": "Against 76 potentials that were measured, or follow from measured constants, ωB97M-V's values with no outer waters were 0.47 V off on average (83% of their mean size), with a mean error of +0.43. The other methods' average misses were: PBE0-D3(BJ) 0.36, r²SCAN-D4 0.27, LC-ωPBE-D3(BJ) 0.44, CCSD(T) 0.29 (on 12). Between like-charged cases that differ only in the ion or the ligand, the 104 changes were off by 29% of their measured mean size, and 99% of the 83 of 0.2 V or more had the right sign. Within one oxidation state, the 46 changes were off by 18% of their measured mean size, and 100% of the 35 of 0.2 V or more had the right sign. The check of ωB97M-V, whose marks were 0.3 V, 50% and 85%, was missed. For the 4 with this case's charges, the mean error was +0.18. For the 6 with this ligand, the mean error was +0.51, with a standard deviation of 0.38. Too few have this ion to give an error for those.", "standard potential against the hydrogen electrode, in V": {"ωB97M-V": 0.36, "PBE0-D3(BJ)": 0.0, "r²SCAN-D4": -0.4, "LC-ωPBE-D3(BJ)": 0.14}, "agreement": "The 4 methods differ in sign, and span 0.76, or 211% of ωB97M-V's value. They share the structures and the model of the water, whose errors aren't in that spread.", "in_another_continuum": {"ωB97M-V in C-PCM": 0.39}}], "free_energy's_parts_kJ_per_mol, with H₂ as the reductant": {"ωB97M-V energy in a vacuum": 1634.6, "ωB97M-V SMD solvation": -565.4, "the protons' cited hydration": -1112.5, "B3LYP-D4 nuclear motion, with spin and symmetry": 8.1, "total with no outer waters": -35.2, "ωB97M-V change to the model with outer waters": -40.0, "total with 12 outer waters": -75.3}, "species": [{"species": "[VO₂Cl₂]⁻", "spin": "singlet", "coordination_number": 4, "shape": "tetrahedral", "bonds_to_the_centre": [{"donor": "Cl", "B3LYP-D4_lengths_Å": [2.233, 2.234], "ωB97M-V_bond_orders": [0.71, 0.71]}, {"donor": "O", "B3LYP-D4_lengths_Å": [1.609, 1.609], "ωB97M-V_bond_orders": [1.83, 1.82]}], "ωB97M-V_charges_e": {"V": 1.22, "Cl, on average": -0.49, "O, on average": -0.62}, "ωB97M-V_levels_eV": {"highest filled": -10.588, "lowest empty": -0.401}, "ωB97M-V_dipole_D": 2.31, "ωB97M-V_SMD_solvation_energy_kJ_per_mol": -208.0, "B3LYP-D4_zero_point_energy_kJ_per_mol": 23.1, "symmetry_number": 2, "searched": {"relaxations by the learned potential": 528, "constitutions ranked by DFT": 26, "forms that DFT began to relax": 11}, "other_forms": [{"form": "[VO₂Cl₂(H₂O)]⁻", "spin": "singlet", "shape": "trigonal bipyramidal", "donors": {"Cl": 2, "O": 2, "H₂O": 1}, "free_energy_above_it_with_no_outer_waters_kJ_per_mol": {"ωB97M-V": 24.5, "PBE0-D3(BJ)": 31.0, "r²SCAN-D4": 26.8, "LC-ωPBE-D3(BJ)": 27.8}}, {"form": "[VO₂Cl₂(H₂O)₂]⁻", "spin": "singlet", "shape": "octahedral", "donors": {"Cl": 2, "H₂O": 2, "O": 2}, "free_energy_above_it_with_no_outer_waters_kJ_per_mol": {"ωB97M-V": 33.2, "PBE0-D3(BJ)": 44.6, "r²SCAN-D4": 34.3, "LC-ωPBE-D3(BJ)": 40.5}}], "B3LYP-D4_harmonic_wavenumbers_cm⁻¹": "117 189 200 229 315 421 424 962 1012", "B3LYP-D4_atoms_Å": "V 0.000 0.000 0.000; Cl -0.051 1.914 1.149; Cl -1.523 -1.416 0.815; O -0.317 0.297 -1.549; O 1.463 -0.659 0.118", "forms_compared_with_outer_waters": {"about": "Each is from its own search, and as DFT left it. Their free energies are by ωB97M-V and the learned potential's vibrations, and are unsure by about 10 kJ/mol. ", "forms": [{"form": "[VO₂Cl₂]⁻", "spin": "singlet", "shape": "tetrahedral", "donors": {"Cl": 2, "O": 2}, "free_energy_kJ_per_mol": 0}, {"form": "[VO₂Cl₂(H₂O)₂]⁻", "spin": "singlet", "shape": "octahedral", "donors": {"Cl": 2, "H₂O": 2, "O": 2}, "free_energy_kJ_per_mol": 10}]}, "its_clusters_with_outer_waters": [{"hydrogen_bonds_given_to_the_outer_waters": 0, "hydrogen_bonds_taken_from_them": 5, "ωB97M-V_charge_on_them_e": -0.19, "B3LYP-D4_bonds_to_the_centre_Å": {"Cl": [2.214, 2.225], "O": [1.604, 1.621]}, "ωB97M-V_chemical_potential_less_that_with_no_outer_waters_kJ_per_mol": 25.1}], "the_first_cluster's_B3LYP-D4_atoms_Å": "V 0.000 0.000 0.000; Cl -1.395 1.492 -0.855; Cl -0.891 -0.958 1.801; O 0.319 -1.137 -1.111; O 1.374 0.717 0.415; O -1.132 -2.543 -3.152; H -0.758 -2.002 -2.430; H -0.888 -3.466 -2.901; O 4.119 0.632 2.950; H 4.247 0.620 1.970; H 4.973 0.363 3.321; O 2.301 -0.972 -3.138; H 1.767 -1.223 -3.931; H 1.652 -0.966 -2.405; O 1.519 -3.696 -0.682; H 2.316 -3.592 -1.265; H 1.079 -2.825 -0.744; O 4.149 0.444 0.191; H 4.413 -0.507 0.134; H 3.168 0.447 0.201; O 4.220 0.999 -2.609; H 3.540 0.348 -2.886; H 4.275 0.873 -1.638; O 2.229 -1.353 3.278; H 1.394 -0.998 2.935; H 2.885 -0.620 3.176; O 3.095 -3.395 1.633; H 2.733 -2.675 2.205; H 2.440 -3.523 0.911; O 0.590 -1.779 -5.144; H -0.074 -2.109 -4.485; H 0.909 -2.572 -5.599; O 4.926 -2.189 0.073; H 4.329 -2.662 0.718; H 5.833 -2.370 0.361; O 3.718 -3.172 -2.236; H 4.267 -2.822 -1.499; H 3.295 -2.374 -2.635; O -0.219 -5.037 -2.343; H -0.846 -5.557 -1.818; H 0.412 -4.651 -1.685"}, {"species": "[VOCl₂(OH)₂]²⁻", "spin": "doublet", "spins_tried": ["doublet"], "ωB97M-V_⟨S²⟩": 0.763, "coordination_number": 5, "shape": "trigonal bipyramidal", "opposite_each_other": ["Cl and Cl"], "bonds_to_the_centre": [{"donor": "Cl", "B3LYP-D4_lengths_Å": [2.461, 2.466], "ωB97M-V_bond_orders": [0.42, 0.42]}, {"donor": "O", "B3LYP-D4_lengths_Å": [1.621], "ωB97M-V_bond_orders": [1.83]}, {"donor": "OH", "B3LYP-D4_lengths_Å": [1.903, 1.903], "ωB97M-V_bond_orders": [0.63, 0.63]}], "ωB97M-V_charges_e": {"V": 1.3, "Cl, on average": -0.7, "OH, on average": -0.6, "O": -0.71}, "ωB97M-V_spin_on_the_centre": 1.1, "most_positive_proton": {"on": "O", "ωB97M-V_charge_e": 0.368, "B3LYP-D4_bond_length_Å": 0.97}, "ωB97M-V_levels_eV": {"highest filled": -8.849, "lowest empty": 0.798}, "ωB97M-V_dipole_D": 1.27, "ωB97M-V_SMD_solvation_energy_kJ_per_mol": -804.2, "B3LYP-D4_zero_point_energy_kJ_per_mol": 82.5, "symmetry_number": 2, "searched": {"relaxations by the learned potential": 264, "constitutions ranked by DFT": 12, "forms that DFT began to relax": 12}, "B3LYP-D4_harmonic_wavenumbers_cm⁻¹": "82 131 199 208 220 233 241 252 279 416 420 539 574 745 760 956 3765 3768", "B3LYP-D4_atoms_Å": "V 0.000 0.000 0.000; Cl 1.368 1.099 -1.732; Cl -1.161 -0.561 2.096; O -1.139 1.524 -0.062; O -0.474 -1.284 -0.869; O 1.629 -0.186 0.967; H 2.372 0.091 0.409; H -1.799 1.466 0.647", "its_clusters_with_outer_waters": [{"hydrogen_bonds_given_to_the_outer_waters": 0, "hydrogen_bonds_taken_from_them": 8, "ωB97M-V_charge_on_them_e": -0.47, "B3LYP-D4_bonds_to_the_centre_Å": {"Cl": [2.428, 2.454], "O": [1.633], "OH": [1.894, 1.897]}, "ωB97M-V_chemical_potential_less_that_with_no_outer_waters_kJ_per_mol": -12.9}], "the_first_cluster's_B3LYP-D4_atoms_Å": "V 0.000 0.000 0.000; Cl 1.287 1.918 -0.828; Cl -1.524 -1.348 1.326; O -1.525 1.015 -0.492; O 0.464 -1.120 -1.095; O 1.092 0.095 1.544; H 1.810 0.740 1.447; H -2.347 0.601 -0.187; O 1.211 -3.702 -0.275; H 1.831 -4.010 -0.977; H 0.914 -2.820 -0.588; O 2.374 0.879 -3.702; H 1.541 0.400 -3.937; H 2.124 1.331 -2.872; O 3.038 -4.223 -2.317; H 3.077 -3.251 -2.480; H 2.633 -4.598 -3.113; O 5.177 1.359 -2.909; H 4.955 1.373 -1.950; H 4.331 1.143 -3.339; O 4.508 -1.383 0.062; H 4.034 -1.469 -0.797; H 3.850 -1.698 0.727; O -0.053 -0.456 -3.844; H 0.088 -0.819 -2.946; H -0.677 0.293 -3.682; O -1.684 1.657 -3.096; H -1.656 1.450 -2.120; H -2.616 1.570 -3.345; O -1.398 -4.395 0.249; H -0.446 -4.328 0.003; H -1.597 -3.491 0.565; O 2.504 -2.252 1.793; H 2.079 -2.862 1.151; H 1.952 -1.430 1.749; O 2.968 -1.491 -2.255; H 3.006 -0.723 -2.864; H 2.096 -1.377 -1.814; O 4.438 1.353 -0.192; H 3.485 1.541 -0.301; H 4.475 0.381 -0.007; O -1.704 -6.158 2.343; H -1.604 -5.534 1.583; H -2.322 -6.833 2.026"}], "run_times": ["a search by a learned potential (OrbMol-v2, with a cheap continuum), with single points by B3LYP-D4 in C-PCM water in PySCF, 2 runs (3 to 11 atoms): 18 to 83 s each on 8 vCPUs (AMD EPYC, Intel Xeon).", "relaxation of the likeliest forms by B3LYP-D4 in C-PCM water, in PySCF, 3 runs (11 atoms): 139 to 435 s each on 8 vCPUs (AMD EPYC, Intel Xeon).", "a search by a learned potential (OrbMol-v2, with a cheap continuum), with single points and forces by B3LYP-D4 in C-PCM water in PySCF, 2 runs (14 atoms): 155 to 212 s each on 8 vCPUs (AMD EPYC).", "relaxation of the likeliest forms by B3LYP-D4 in C-PCM water, in PySCF, 4 runs (3 to 8 atoms): 17 to 145 s each on 4 vCPUs (AMD EPYC).", "a search by a learned potential (OrbMol-v2, with a cheap continuum and a closed-shell stand-in for the centre), with single points by B3LYP-D4 in C-PCM water in PySCF (11 atoms): 66 s on 8 vCPUs (Intel Xeon).", "a search by a learned potential (OrbMol-v2, with a cheap continuum and a closed-shell stand-in for the centre), with single points and forces by B3LYP-D4 in C-PCM water in PySCF, 2 runs (11 to 14 atoms): 127 to 198 s each on 8 vCPUs (AMD EPYC).", "vibrations by B3LYP-D4 in C-PCM water, in PySCF, 5 runs (2 to 8 atoms): 5 to 228 s each on 4 vCPUs (AMD EPYC).", "def2-TZVPD single points in PySCF, in four functionals in SMD water, and in ωB97M-V also in C-PCM and a vacuum, 9 runs (2 to 11 atoms): 5 to 303 s each on 4 vCPUs (AMD EPYC, Intel Xeon).", "vibrations by B3LYP-D4 in C-PCM water, in PySCF (11 atoms): 120 s on 16 vCPUs (Intel Xeon).", "a search for forms with more bound waters by a learned potential (OrbMol-v2, with a cheap continuum), with single points by B3LYP-D4 in C-PCM water in PySCF, 2 runs (11 to 14 atoms): 46 to 61 s each on 8 vCPUs (AMD EPYC, Intel Xeon).", "a search of outer waters by a learned potential (OrbMol-v2, with a cheap continuum), 3 runs (41 to 47 atoms): 493 to 930 s each on 32 vCPUs (AMD EPYC).", "relaxation with outer waters by B3LYP-D4 in C-PCM water, in PySCF, 6 runs (41 to 47 atoms): 724 to 2,352 s each on 16 vCPUs (AMD EPYC, Intel Xeon).", "a search of outer waters by a learned potential (OrbMol-v2, with a cheap continuum), with a closed-shell stand-in for the centre, 3 runs (41 to 47 atoms): 759 to 1,051 s each on 32 vCPUs (AMD EPYC).", "def2-TZVPD single points in PySCF, in three functionals in SMD water, 3 runs (41 to 47 atoms): 774 to 1,214 s each on 16 vCPUs (AMD EPYC, Intel Xeon).", "vibrations with outer waters by B3LYP-D4 in C-PCM water, in PySCF, 3 runs (41 to 44 atoms): 1,735 to 2,616 s each on 32 vCPUs (AMD EPYC, Intel Xeon).", "relaxation by B3LYP-D4 in C-PCM water, in PySCF (2 atoms): 17 s on 4 vCPUs (AMD EPYC)."]}